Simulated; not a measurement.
{"formula": "Sc2RhSi2", "space_group": "C2/m", "property": "optical response and colour of a metal", "method": {"name": "r²SCAN", "program": "dft", "known_error": "In our tests on 21 metals, its reflectance near 633 nm missed the measured one by 4 percentage points in the median, but by 19 to 28 in copper, TiN and AuAl₂, and in an earlier test by 38 in VN."}, "notes": ["The spectrum is that of independent particles, without local fields or spin–orbit coupling. The free electrons' damping isn't calculated, but taken as 0.1 eV. The transitions between bands are smeared by 0.1 eV, and their lifetimes, which would smooth peaks and dips, are left out.", "A reflectance is a flat surface's at normal incidence, and the colour is that of its mirror reflection in daylight. They and ε are means over polarisations. The film is free-standing and has that mean ε, and the sunlight is AM1.5G. The sphere is far smaller than the wavelength, and a value for a range is a mean over photon energy.", "The lowest plasmon is taken as the first energy at which ε₁ rises through zero with an ε₂ under 2, or under 5 if that zero is sharp. The strongest peak of energy loss can lie far higher. Over 8 eV ε₁ often grazes zero, so the plasmon can be many eV wide, and another zero could have counted. Its energy hasn't been tested against measurement."], "structure": {"cell": {"a": 10.076, "b": 4.032, "c": 9.511, "beta": 118.28}, "sites": [["Sc", "4i", 0.0018, 0, 0.1751], ["Sc", "4i", 0.1818, 0, 0.6068], ["Rh", "4i", 0.2756, 0, 0.1299], ["Si", "4i", 0.363, 0, 0.9308], ["Si", "4i", 0.4825, 0, 0.6198]], "relaxed_in": "r²SCAN", "starting_structure": "a calculated one from the Alexandria database"}, "values": {"unscreened_plasma_energy_of_free_electrons_eV": 2.63, "least_unscreened_plasma_energy_over_polarisations_eV": 2.17, "polarisation_of_plasmon_and_onset": "in the direction in which the crystal conducts best", "lowest_plasmon_eV": 17.49, "interband_onset_eV": null, "reflectance_percent": {"450 nm": 45, "550 nm": 47, "633 nm": 48, "650 nm": 48}, "permittivity_at_633_nm": {"ε1": 3.9, "ε2": 17}, "interband_ε2": {"0.5 eV": 47, "0.75 eV": 33, "1 eV": 24, "1.25 eV": 23, "1.5 eV": 22, "2 eV": 16, "3 eV": 13, "5 eV": 9.6}, "colour_CIELAB": {"L*": 74, "a*": 0, "b*": 1, "C*": 1}, "sunlight_absorbed_by_an_opaque_piece_percent": 49, "daylight_through_a_10_nm_film_percent": 28, "width_of_hyperbolic_range_eV": 0.0, "absorption_of_a_small_sphere_in_water_um2_per_um3": {"400 to 700 nm": 15, "700 to 1350 nm": 5.9}, "mean_interband_ε2_from_800_to_2500_nm": 28}, "ground_state": {"method": "r²SCAN", "program": "dft", "energy_above_hull_meV_per_atom": 18, "magnetic_order": "none"}, "notes_on_the_results": {"notes": ["The free electrons' plasma energy is 2.63 eV (2.9 along b, 2.8 at 4° from a and 2.2 nearly perpendicular to the ab plane). The plasmon is given for light polarised in the direction in which the crystal conducts best. That polarisation's ε₁ first rises through zero at 0.66 eV, but with an ε₂ of 33 that is too damped to count as a plasmon. The lowest zero that is sharp, or has little loss, is the plasmon at 17.49 eV.", "For light polarised in the direction in which the crystal conducts best, the ε₂ of the transitions between bands is already over 1 at 0.3 eV, the lowest energy that is looked at, so no onset is given. A clear window, in which it stays under 1 just above the plasmon, is looked for only where the plasmon lies under 5 eV.", "At 633 nm, depending on the polarisation, the reflectance runs from 46 to 48%, a contrast of 2 points.", "The absorption of a small sphere of it in water has no strong, clear peak between 0.5 and 5 eV, but rises to 45 μm² per μm³ by 5 eV. The sphere's plasmon needs ε₁ near −3.5 and a small ε₂.", "From 0.3 eV, the lowest energy that is looked at, to 1.04 eV, ε₁ is negative for one polarisation and positive for another, and that is the widest of several such stretches. But to count as hyperbolic it has to be larger in size than ε₂ in both, and no such range is 0.05 eV wide. Within that stretch it comes nearest at 0.44 eV, where ε is −14 + 52i along b and 15 + 63i nearly perpendicular to the ab plane."]}, "run_times": {"this_property": ["r²SCAN single point with independent-particle optics (10 atoms, 432 k-points, 216-point k-mesh for the optics, 129 bands, k·p interpolation between the k-points): 34 s on 16 vCPUs (AMD EPYC)."]}}